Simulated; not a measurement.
{"formula": "La2YTe4", "space_group": "I-42d", "property": "relaxed structure and formation energy", "method": {"name": "r²SCAN+rVV10", "program": "dft"}, "notes": ["A learned potential took the relaxation's first steps, and DFT finished it. No distortion of lower symmetry was looked for, except any that an order of spins or orbitals brings, so the crystal may be unstable against one.", "The values with spin–orbit coupling rest on a further run, with no atom moved. All the others leave it out.", "The hull is built from a list of measured and predicted phases of these elements, in the same method. Most of those were relaxed by a learned potential and then loosely by DFT, which in a few left the potential's cell as it was.", "In our tests the cohesive energies of 22 transition metals missed by 0.4 eV per atom on average, and a compound carries its elements' errors in proportion.", "The states at the Fermi level are averaged over about 0.1 eV.", "The formation energy is relative to double hcp La, hcp Y (ferromagnetic in r²SCAN+rVV10, unlike the real metal; the moments lower that metal by about 40 meV per Y atom) and trigonal Te.", "Our list of phases has no other structure of this formula, so none was compared."], "values": {"formation_energy_eV_per_atom": -1.758, "energy_above_hull_meV_per_atom": 52, "cohesive_energy_eV_per_atom": 5.02, "band_gap_eV": 0.0, "states_at_fermi_level_per_eV_per_atom": 0.8, "unenhanced_sommerfeld_coefficient_mJ_per_K2_per_mol_of_atoms": 1.89, "density_g_per_cm3": 6.71, "volume_Å3_per_atom": 31.0, "magnetic_order": "none", "formation_energy_with_spin_orbit_eV_per_atom": -1.75, "band_gap_with_spin_orbit_eV": 0.0, "states_at_fermi_level_with_spin_orbit_per_eV_per_atom": 0.8, "dimensions_of_bonding": 3, "is_polar": false, "nearest_neighbours_Å": {"Y–Te": 3.13, "La–Te": 3.21}, "neighbours": {"La": "8 Te at 3.21 to 3.41 Å", "Y": "8 Te (4 at 3.13 and 4 at 3.41 Å)", "Te": "2 Y at 3.13 and 3.41 Å and 4 La at 3.21 to 3.41 Å"}, "lowest_mixture_of_other_formulas": [{"formula": "La2Te3", "space_group": "Pnma", "share_of_atoms": 0.571, "formation_energy_eV_per_atom": -1.885, "structure_is_by_analogy": true}, {"formula": "Y5Te6", "space_group": "C2/m", "share_of_atoms": 0.314, "formation_energy_eV_per_atom": -1.663, "structure_is_from": "Alexandria"}, {"formula": "LaTe", "space_group": "Fm-3m", "share_of_atoms": 0.114, "formation_energy_eV_per_atom": -1.842, "structure_is_from": "the Materials Project"}], "energy_above_that_mixture_meV_per_atom": 52}, "structure": {"cell": {"a": 9.474, "c": 9.67}, "sites": [["La", "8d", 0.3805, 0.25, 0.125], ["Y", "4a", 0, 0, 0], ["Te", "16e", 0.0731, 0.1817, 0.2961]], "relaxed_in": "r²SCAN+rVV10", "before_relaxation": {"source": "a guess, made by putting other elements into another crystal's structure, and relaxing or resizing it with learned potentials", "space_group": "I-42d", "cell": {"a": 9.553, "c": 9.634}, "sites": [["La", "8d", 0.3768, 0.25, 0.125], ["Y", "4a", 0, 0, 0], ["Te", "16e", 0.072, 0.181, 0.2966]]}}, "notes_on_the_results": {"notes": ["Through its 8 Te, La shares faces with 4 La and 4 Y, edges with 4 La, and corners with 4 La and 4 Y. Through its 8 Te, Y shares faces with 8 La, edges with 4 Y, and corners with 8 La.", "The relaxed crystal is itself among the listed phases, one built by analogy with a form of La₂CeTe₄.", "No lower state came from starting with parallel or opposed spins."], "on_the_method": {"known_error": "On compounds with a large volume per atom in our tests, it missed measured formation enthalpies by 0.06 eV per atom and volumes by 1.7% on average. Its competing phases and elements may have used any of our builds. Put on one zero, their energies agreed within 0.13 meV per atom in nine of ten, but about one magnetic run in fifty ended in another state."}}, "run_times": {"relaxation_and_ground_state": ["The learned potential PET-MAD, first guess at the structure, which DFT may not use (14 atoms): 10 s on 4 vCPUs (AMD EPYC).", "r²SCAN+rVV10 single point, 3 runs (14 atoms): from 27 s (96 k-points, light settings) to 49 s (3×3×3 k-mesh, spin-polarised) on 4 vCPUs (Intel Xeon), summing to 1.7 min.", "r²SCAN+rVV10 single point, 9 runs: from 13 s (14 atoms, 72 k-points, spin-polarised, light settings) to 70 s (28 atoms, 36 k-points, spin-polarised, light settings) on 16 vCPUs (Intel Xeon), summing to 5.6 min.", "r²SCAN+rVV10 relaxation (14 atoms, 5×5×5 k-mesh, 5 steps): 21 s on 16 vCPUs (Intel Xeon).", "r²SCAN+rVV10 single point with band energies (14 atoms, 5×5×5 k-mesh, bands at 59 k-points): 25 s on 16 vCPUs (Intel Xeon).", "r²SCAN+rVV10 single point with density of states (14 atoms, 45 k-points, 360-point k-mesh for the density of states): 13 s on 16 vCPUs (Intel Xeon).", "r²SCAN+rVV10+SOC single point with density of states (14 atoms, 45 k-points, 360-point k-mesh for the density of states): 2.5 min on 16 vCPUs (Intel Xeon).", "Together these used 2.5 vCPU-hours."]}}